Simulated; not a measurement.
{"formula": "HgCdS2", "space_group": "Pna2_1", "property": "point defect", "of": {"defect": "In on Cd's site"}, "method": {"name": "r²SCAN+rVV10 supercell at one k-point, searched from several starting structures in PBEsol, corrected for its size, and set against HSE06's band edges", "program": "VASP 6.6.1, with our DFT code for the band edges and the permittivity, and pydefect 0.10.1 for the correction"}, "notes": ["Charges from +1 to −1 were calculated, in a supercell of 48 atoms whose images lie 9.9 Å apart. There, at one mean-value k-point, away from Γ, VASP relaxed eleven defect structures with PBEsol, and then, with r²SCAN+rVV10, the best at each charge that the defect held. A relaxation stops, often at its first step in the second functional, once it is predicted to gain under 4 meV more in the first or 8 meV in the second, and that gain is counted. One that runs out of steps may have up to 50 meV left. The size correction (after Kumagai and Oba) uses a static permittivity of 12.5 to 13.8 by axis.", "Only the nearest neighbours are listed, so longer bonds may be left out.", "The remaining notes are on the crystal's structure and ground state.", "Without spin–orbit coupling, a narrow gap in r²SCAN+rVV10 of a compound of Sb, Te, Hg or Tl can be too wide as well as too narrow."], "caution": "Some of these results are doubtful; see the notes after them.", "values": {"host_band_gap_eV": 1.32, "stable_charges": [1, 0], "transition_levels": [{"charges": "+1/0", "above_valence_band_eV": 1.31, "below_conduction_band_eV": 0.01, "kind": "shallow donor"}], "formation_energy_with_fermi_level_at_valence_band_top_eV": {"+1": -1.07, "0": 0.25}, "formation_energy_with_fermi_level_in_mid_gap_eV": -0.4, "growth_for_these_energies": {"favours_the_defect": "most", "chemical_potentials_from_elements_at_0_K_eV": {"In": -1.36, "Cd": -1.09}, "in_equilibrium_with": ["the phases into which the crystal would decompose, in its place", "elemental Hg", "solid CdS from the Materials Project", "solid HgS from the Materials Project", "solid CdIn₂S₄ from the Materials Project"]}}, "structure": {"cell": {"a": 7.2, "b": 8.304, "c": 6.777}, "sites": [["Hg", "4a", 0.0834, 0.1245, 0], ["Cd", "4a", 0.0838, 0.6245, 0.0002], ["S", "4a", 0.0821, 0.6237, 0.6261], ["S", "4a", 0.0844, 0.1269, 0.6224]], "relaxed_in": "r²SCAN+rVV10", "starting_structure": "a calculated one from the Alexandria database"}, "ground_state": {"method": "r²SCAN+rVV10", "program": "our DFT code", "energy_above_hull_meV_per_atom": 25, "magnetic_order": "none"}, "notes_on_the_results": {"notes": ["Aligned by the mean electrostatic potential, HSE06's valence-band top lies 0.35 eV below r²SCAN+rVV10's, and its conduction-band bottom 0.29 eV above r²SCAN+rVV10's, whose gap is 0.69 eV with the supercell's settings. These values leave out spin–orbit coupling, which narrows the ground state's gap by 0.03 eV. Unless it is said below, a deep level stays put while those edges move, so its depth changes by that edge's shift.", "The level (+1/0) is shallow: no deeper state of its electron was found by a search that began in PBEsol, and a hydrogen-like model with a calculated band mass of 0.11 free-electron masses binds it by under 0.01 eV.", "At a charge of +1, it has 4 S at 2.46 Å, where Cd had 4 S at 2.53 Å.", "These energies put the crystal 25 meV per atom above its competing phases of other formulas, which is within the functional's error, so it is taken as level with them, which narrows the chemical potentials' range or fixes them.", "At a charge of −1 the extra electrons spread widely from each of the search's usual starting structures that settled in PBEsol, whose conduction band lies too low. So four distorted starting structures were relaxed again at a k-point where that band lies 0.55 eV higher. The lowest structure that kept those electrons localised was relaxed in r²SCAN+rVV10 at the usual k-point, and kept them there too.", "With the Fermi level at the valence-band top, the formation energy is 3.33 eV at a charge of −1. By these runs that charge is never stable, and in a larger cell the defect may not keep it.", "With the Fermi level less than 1.07 eV above the valence-band top its energy is below zero, so it would form until it had pushed the Fermi level back."], "on_the_method": {"known_error": "Twenty donors' levels were 0.15 eV from measured ones on average, but the seven deeper than 0.1 eV were 0.4 off and the worst 1.4; formation energies were 0.5 eV off for Schottky and Frenkel pairs, nearly all in halides, and a like calculation of neutral oxygen vacancies was 0.8 eV off."}}, "run_times": {"this_property": ["Our DFT code, r²SCAN single point, 2 runs (16 atoms): 27 s (36 k-points) and 38 s (96 k-points) on 4 vCPUs (AMD EPYC).", "Our DFT code, r²SCAN single point with band energies (16 atoms, 72 k-points, bands at 93 k-points): 34 s on 16 vCPUs (AMD EPYC).", "Our DFT code, r²SCAN single point with band energies (16 atoms, 72 k-points, bands at 4 k-points): 43 s on 4 vCPUs (AMD EPYC).", "Our DFT code, HSE06 single point (16 atoms, 54 k-points): 2.0 min on 32 vCPUs (AMD EPYC).", "Our DFT code, r²SCAN single point with band energies (16 atoms, 54 k-points, bands at 4 k-points): 18 s on 4 vCPUs (AMD EPYC).", "Our DFT code, r²SCAN DFPT Γ-point phonons, permittivity and Born charges with their ground state (16 atoms, 96 k-points, further k-points of its own for the field's response): 5.4 min on 16 vCPUs (AMD EPYC).", "pydefect, finite-size charge corrections, 11 runs: 2 to 3 s each on 4 vCPUs, summing to 24 s.", "Its runs, timed or not, include those on the perfect crystal, and any on an element, but not those behind its hull of competing phases."]}}